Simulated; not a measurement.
{"formula": "La3Ni2Sn7", "space_group": "Cmmm", "property": "orbital make-up of the electronic states", "method": {"name": "r²SCAN, with Löwdin's projections of the states", "program": "our DFT code", "known_error": "In our tests on 61 crystals, our DFT code and VASP agreed within 0.05 eV on a centre and 1 point on a share nine times in ten, but another choice of orbitals often changes a share by 10 to 60% of itself, and typically moves a centre by 0.1 eV, or by 0.3 for an early metal's d and 0.7 for a metal's p."}, "notes": ["Our DFT code projects the states on free atoms' orbitals, made orthogonal by Löwdin's method, and our own script averages over energy, so counts and shares are approximate.", "A shell's centre is the mean energy of the middle 80% of its filled states, over all its element's atoms, and its marks are the means around their 10% and 90% points. Its count includes its share of the bonds, so a formally empty shell has one too.", "Energies are from the Fermi level, and states are counted down to −12 eV, or −17 for La 5d, Sn 5s and Sn 5p. A shell may have gaps between its marks, so its centre is a mean and needn't be a level. Weight in a distant band can pull a mark far out, and the centre too.", "Densities of states are of both spins, and are converged to about 5%, except beside narrow peaks and in dips. Those at the Fermi level are averaged over about 0.1 eV, so beside a steep edge they take in its tail.", "The rest of the states lies in shells that aren't named, such as most elements' outer s, or in no orbital, as between the atoms. Most metals' empty p shells aren't projected on, so their neighbours' counts and shares take in part of that weight.", "The d shell of La is wide enough to take in part of the neighbours' states, so its weight in the filled states and at the Fermi level can be too high.", "The f shell of La is empty in the free atom, so its count is mixed in from other states, and its weight in the filled states and at the Fermi level depends much on the projection.", "These states are calculated without spin–orbit coupling, which would split Sn 5p."], "caution": "The crystal's structure or ground state is in some doubt; see the notes after the results.", "structure": {"cell": {"a": 4.576, "b": 28.696, "c": 4.56}, "sites": [["La", "2a", 0, 0, 0], ["La", "4i", 0, 0.1801, 0], ["Ni", "4j", 0, 0.3657, 0.5], ["Sn", "2c", 0.5, 0, 0.5], ["Sn", "4i", 0, 0.4098, 0], ["Sn", "4j", 0, 0.0908, 0.5], ["Sn", "4j", 0, 0.2797, 0.5]], "relaxed_in": "r²SCAN", "starting_structure": "a calculated one from the Alexandria database"}, "values": {"filled_shells": {"La 5d": {"electrons_per_atom": 2.3, "centre_eV": -2.41, "lower_mark_eV": -7.3, "upper_mark_eV": -0.5}, "La 4f": {"electrons_per_atom": 0.2, "centre_eV": -1.42, "lower_mark_eV": -4.6, "upper_mark_eV": -0.2}, "Ni 3d": {"electrons_per_atom": 9.0, "centre_eV": -1.81, "lower_mark_eV": -2.9, "upper_mark_eV": -0.9}, "Sn 5s": {"electrons_per_atom": 1.4, "centre_eV": -7.45, "lower_mark_eV": -9.6, "upper_mark_eV": -3.4}, "Sn 5p": {"electrons_per_atom": 2.6, "centre_eV": -2.8, "lower_mark_eV": -6.6, "upper_mark_eV": -0.8}}, "states_at_the_fermi_level_per_eV_per_atom": 0.36, "mean_states_per_eV_per_atom_in_ranges_from_the_fermi_level": {"−1.5 to 0 eV": 0.8, "−0.3 to 0 eV": 0.41, "0 to 0.3 eV": 0.41, "0 to 1.5 eV": 0.57}, "shares_at_the_fermi_level_percent": {"Sn 5p": 35, "La 5d": 28, "Ni 3d": 20, "Sn 5s": 7, "La 4f": 6, "the rest": 5}, "states_at_the_fermi_level_per_eV_per_atom_of_its_element": {"La 5d": 0.4, "La 4f": 0.087, "Ni 3d": 0.43, "Sn 5s": 0.043, "Sn 5p": 0.22}}, "ground_state": {"method": "r²SCAN", "program": "our DFT code", "energy_above_hull_meV_per_atom": 54, "magnetic_order": "none"}, "notes_on_the_results": {"notes": ["Within 1.5 eV of the Fermi level the density of states, per eV and atom and averaged over about 0.1 eV, is highest (1.45) at the lower end of that range. Within 1.5 eV of the Fermi level it is lowest (0.36) at the Fermi level.", "The remaining notes are on the crystal's structure and ground state.", "The crystal lies 54 meV per atom above another structure of this formula, one from the Materials Project in space group Cmmm too but with its atoms arranged differently."]}, "run_times": {"this_property": ["Our DFT code, r²SCAN single point with density of states (12 atoms, 8×8×8 k-mesh, 15×15×15 k-mesh for the density of states): 2.7 min on 16 vCPUs (Intel Xeon)."]}}